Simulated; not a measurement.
{"formula": "CaNbF7", "space_group": "P2_1/m", "property": "surface energy and band edges", "of": {"face": "(0 1 0)", "termination": "F, with F at 0.40 Å and CaNbF3 at 1.63 Å beneath it as cut"}, "method": {"name": "r²SCAN on a slab, with HSE06 for the band edges that are marked so", "program": "dft", "known_error": "In our tests on ten faces, ionisation energies were on average 0.4 eV off in HSE06 and 0.8 in r²SCAN, and up to 1.1 and 1.7 too low (MgO), and seven faces' affinities 0.3 and 0.4 eV off on average, and up to 0.9 and 1.2; the surface energy is untested."}, "notes": ["The band edges are the crystal's own, and leave out the face's states in the gap.", "The cut breaks 12.9 Ca–F (2.46 to 2.53 Å) bonds per nm², for the two new faces together.", "The slab is bare and stoichiometric. A learned potential (PET-OMat) chose its cut and starting positions, from which r²SCAN relaxed it, with its middle held. A reconstruction may have been missed.", "The remaining notes are on the crystal's structure and ground state.", "The gap of a halide in r²SCAN is typically 25 to 35% too narrow, by our tests."], "caution": "Some of these results are doubtful; see the notes after them.", "values": {"surface_energy_J_per_m2": 0.24, "ionisation_energy_eV": 10.08, "electron_affinity_eV": 4.84, "ionisation_energy_hse06_eV": 11.27, "electron_affinity_hse06_eV": 4.51, "gap_at_face_eV": 5.02, "filled_surface_states_above_valence_top_eV": 0.21, "tensile_surface_stress_averaged_over_directions_N_per_m": 1.0, "outer_atoms_move_out_from_slab_middle_A": {"F": 0.16}}, "structure": {"cell": {"a": 4.757, "b": 7.016, "c": 6.522, "beta": 94.76}, "sites": [["Ca", "2e", 0.0265, 0.25, 0.3246], ["Nb", "2e", 0.4765, 0.25, 0.7818], ["F", "2e", 0.1747, 0.25, 0.9569], ["F", "2e", 0.5998, 0.25, 0.4988], ["F", "2e", 0.6704, 0.25, 0.0606], ["F", "4f", 0.1923, 0.0744, 0.6323], ["F", "4f", 0.3131, 0.5181, 0.2162]], "relaxed_in": "r²SCAN", "starting_structure": "a guess, made by putting other elements into another crystal's structure, and relaxing or resizing it with learned potentials", "slab": {"atoms": 54, "thickness_A": 21.0, "surface_cell": {"a": 4.76, "b": 6.52, "gamma": 94.8}}}, "ground_state": {"method": "r²SCAN", "program": "dft", "energy_above_hull_meV_per_atom": 0, "magnetic_order": "none"}, "notes_on_the_results": {"notes": ["The surface stress isn't converged with thickness: a thinner slab gives 1.3 N/m."]}, "run_times": {"this_property": ["The learned potential PET-OMat, first guess at the structure, which DFT may not use (18 atoms): 11 s on 4 vCPUs (AMD EPYC).", "The learned potential PET-OMat, screening and relaxations of candidate slabs, 3 runs (at most 128 atoms): from 1.7 min (1 face) to 18 min (16 faces) on 16 vCPUs, summing to 21 min.", "r²SCAN relaxation in a fixed cell, 5 runs (cell with vacuum): from 15 s (36 atoms, 12 k-points, 7 steps) to 57 s (108 atoms, 6 k-points, 7 steps) on 16 vCPUs, summing to 2.6 min.", "r²SCAN single point, 6 runs (cell with vacuum): from 6 s (36 atoms, 15 k-points) to 40 s (108 atoms, 9 k-points) on 16 vCPUs, summing to 2.2 min.", "r²SCAN single point, 4 runs: from 14 s (18 atoms, 60 k-points) to 33 s (36 atoms, 6 k-points, cell with vacuum) on 4 vCPUs (Intel Xeon), summing to 1.7 min.", "r²SCAN single point with band energies, 2 runs (cell with vacuum): 46 s (54 atoms, 20 k-points, bands at 29 k-points) and 1.7 min (108 atoms, 9 k-points, bands at 20 k-points) on 16 vCPUs (AMD EPYC).", "r²SCAN single point with band energies, 2 runs (18 atoms, bands at 1 k-point): 10 s (24 k-points) and 12 s (45 k-points) on 4 vCPUs (Intel Xeon).", "HSE06 single point with band energies (18 atoms, 24 k-points, bands at 3 k-points): 15 s on 16 vCPUs (AMD EPYC).", "HSE06 single point, 2 runs (cell with vacuum): 24 s (36 atoms, 6 k-points) and 52 s (72 atoms, 4 k-points) on 16 vCPUs (AMD EPYC).", "Together these used 8.2 vCPU-hours.", "These runs were for 3 cuts of its faces together."]}}